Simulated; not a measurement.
{"formula": "Sr2PtHfO6", "space_group": "C2/m", "property": "large polarons", "method": {"name": "r²SCAN, by Fröhlich's model and Feynman's solution of it, from the band masses, the Born charges and the vibrations at Γ", "program": "dft", "known_error": "In our tests on six simple semiconductors and halides, the electrons' coupling lay within 20% of the value that follows from measurements in five (listed by Devreese, arXiv:cond-mat/0004497) and was half of it in CuCl (whose measured phonon we took from memory), and holes, edges of d or f bands and compounds of Pb, Bi or Po weren't tested."}, "notes": ["Spin–orbit coupling is left out. Where an edge is made of the levels of Pt or Hf, other than s levels, it can change that carrier's mass severalfold, and the other values change with the mass.", "Masses are in electron masses, at the polar phonons' energy from each band edge, and α is the Fröhlich coupling. The model leaves out short-range forces, which can trap a carrier whatever its α.", "Here k is in the reciprocal vectors of the cell that is given.", "The remaining notes are on the crystal's structure and ground state.", "In our tests on compounds of Rh, Ir, Pd, Pt or Au with oxygen or a halogen, the gap in r²SCAN was typically 30 to 50% narrower than HSE06's, which may itself be too wide."], "caution": "Some of these results are doubtful; see the notes after them.", "structure": {"cell": {"a": 9.821, "b": 5.658, "c": 5.724, "beta": 125.46}, "sites": [["Sr", "4i", 0.2515, 0, 0.7564], ["Pt", "2a", 0, 0, 0], ["Hf", "2d", 0, 0.5, 0.5], ["O", "4i", 0.247, 0, 0.3093], ["O", "8j", 0.0334, 0.247, 0.7862]], "relaxed_in": "r²SCAN", "starting_structure": "a calculated one, made by putting other elements into a structure from the Materials Project or the Crystallography Open Database and relaxing it with the learned potential PET-OMat"}, "values": {"electron_frohlich_coupling": null, "electron_polaron_binding_meV": null, "electron_polaron_mass_m_e": null, "hole_frohlich_coupling": null, "hole_polaron_binding_meV": null, "hole_polaron_mass_m_e": null, "mean_longitudinal_polar_phonon_meV": 60}, "ground_state": {"method": "r²SCAN", "program": "dft", "energy_above_hull_meV_per_atom": 0, "magnetic_order": "none"}, "notes_on_the_results": {"notes": ["ε∞ is 5.11 and ε₀ is 18.2, and 1/ε∞ − 1/ε₀, as a mean over directions, is 0.141. The longitudinal polar modes that screen most lie between 30 and 94 meV. One mean stands for them only roughly.", "Electrons, at Γ: the conductivity mass is 0.46, and α uses ⟨√m⟩² = 0.69. Summed over the polar modes, α is 1.83, and with a mean phonon of 60 meV the length √(ħ/2mω) is 9.6 Å. The polaron is bound by 112 meV, and its mass is 0.71. With the band's anisotropy, the coupling is taken to add to the polaron's mass as α = 2.18 would in a round band. By direction and band, the masses run from about 0.26 to 2.4 or more, so one mass stands for them only roughly. None of these numbers for the electrons counts as a value, since in r²SCAN another valley at the zone-boundary point k = (0.5, 0.5, −0.5), or a flat stretch of the band, lies within 0.05 eV of their edge, and the model leaves that out.", "Holes, at the zone-boundary point k = (1, 0, 0): the conductivity mass is 2.7, and α uses ⟨√m⟩² = 2.9. Summed over the polar modes, α is 3.72, and with a mean phonon of 60 meV the length √(ħ/2mω) is 4.7 Å. The polaron is bound by 236 meV, and its mass is 7.0. By direction and band, the masses run from about 1.7 to 5.0 or more, so one mass stands for them only roughly. So heavy a carrier, with so short a length, may really be a small polaron, which this model doesn't describe. None of these numbers for the holes counts as a value, since in r²SCAN another valley at the zone-boundary point k = (0.5, 0.5, −0.5), or a flat stretch of the band, lies within 0.05 eV of their edge, and the model leaves that out."]}, "run_times": {"this_property": ["r²SCAN DFPT Γ-point phonons, permittivity and Born charges with their ground state (10 atoms, 5×5×5 k-mesh, further k-points of its own for the field's response): 48 s on 16 vCPUs (AMD EPYC).", "r²SCAN single point with band energies, 4 runs (10 atoms, 4×4×4 k-mesh): from 8 s (bands at 7 k-points) to 16 s (bands at 105 k-points) on 4 vCPUs (AMD EPYC), summing to 48 s.", "Together these used 16 vCPU-minutes."]}}